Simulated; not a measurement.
{"formula": "KFeIO6", "space_group": "P312", "property": "relaxed structure and formation energy", "method": {"name": "r²SCAN", "program": "dft", "known_error": "On oxides and halides in our tests, it missed measured formation enthalpies by 0.07 eV per atom and volumes by 1% on average. Its competing phases and elements may have used any of our builds. Put on one zero, their energies agreed within 0.13 meV per atom in nine of ten, but about one magnetic run in fifty ended in another state."}, "notes": ["The values with spin–orbit coupling rest on a further run, with no atom moved and the spins started along c. All the others leave it out.", "The hull is built from a list of measured and predicted phases of these elements, in the same method. Most of those were relaxed by a learned potential and then loosely by DFT, which in a few left the potential's cell as it was.", "In our tests the cohesive energies of 22 transition metals missed by 0.4 eV per atom on average, and a compound carries its elements' errors in proportion.", "Our list of phases has no other structure of this formula, so none was compared.", "r²SCAN can choose the wrong magnetic order, or give one to a crystal that really has none."], "caution": "Some of these results are doubtful; see the notes after them.", "values": {"formation_energy_eV_per_atom": -1.025, "energy_above_hull_meV_per_atom": 5, "cohesive_energy_eV_per_atom": 3.67, "band_gap_eV": 0.89, "gap_is_direct": false, "least_direct_gap_eV": 0.93, "density_g_per_cm3": 4.04, "volume_Å3_per_atom": 14.53, "magnetic_order": "ferromagnetic", "net_moment_μB_per_formula_unit": 2.0, "formation_energy_with_spin_orbit_eV_per_atom": -1.016, "band_gap_with_spin_orbit_eV": 0.86, "dimensions_of_bonding": 3, "is_polar": false, "nearest_neighbours_Å": {"Fe–O": 1.88, "I–O": 1.9, "K–O": 2.74}, "neighbours": {"K": "6 O at 2.74 Å [KO₆ octahedron, angles 75 to 105°]", "Fe": "6 O at 1.88 Å [FeO₆ octahedron, angles 80 to 99°]", "I": "6 O at 1.90 Å [IO₆ octahedron, angles 79 to 99°]", "O": "1 Fe at 1.88 Å, 1 I at 1.90 Å (Fe–O–I 100°) and 1 K at 2.74 Å"}, "lowest_mixture_of_other_formulas": [{"formula": "KIO3", "space_group": "R3", "share_of_atoms": 0.556, "formation_energy_eV_per_atom": -0.994, "structure_is_from": "the Materials Project"}, {"formula": "FeO2", "space_group": "P4_2/mnm", "share_of_atoms": 0.333, "formation_energy_eV_per_atom": -1.422, "structure_is_from": "our own calculations"}, {"formula": "O2", "space_group": "C2/m", "share_of_atoms": 0.111, "formation_energy_eV_per_atom": -0.028, "structure_is_from": "the Materials Project"}], "energy_above_that_mixture_meV_per_atom": 5}, "structure": {"cell": {"a": 5.009, "c": 6.019}, "sites": [["K", "1a", 0, 0, 0], ["Fe", "1d", "1/3", "2/3", 0.5], ["I", "1f", "2/3", "1/3", 0.5], ["O", "6l", 0.3843, -0.0027, 0.6773]], "relaxed_in": "r²SCAN", "before_relaxation": {"source": "a calculated one, made by putting other elements into a structure from the Materials Project or the Crystallography Open Database and relaxing it with the learned potential PET-OMat", "space_group": "P312", "cell": {"a": 5.184, "c": 6.089}, "sites": [["K", "1a", 0, 0, 0], ["Fe", "1d", "1/3", "2/3", 0.5], ["I", "1f", "2/3", "1/3", 0.5], ["O", "6l", 0.3909, 0.0108, 0.6792]]}}, "notes_on_the_results": {"notes": ["A learned potential took the first steps in at least one of the crystal's relaxations, and DFT finished the one that gave this structure. The crystal may be unstable against a distortion of lower symmetry.", "Through its 6 O, Fe shares edges with 3 I. Through its 6 O, I shares edges with 3 Fe. That count leaves out K.", "The formation energy is relative to bcc K, ferromagnetic bcc Fe, solid I₂ and O₂ molecules.", "The magnetic order is undecided, since the lowest states are too close to rank with confidence.", "The band gap is indirect, from a point near k = (0.33, 0.33, 0.37) to M. Both edges of the gap belong to the minority spin. The least direct gap within one spin lies at a point near k = (0.33, 0.33, 0.45). Here k is in the reciprocal axes of the conventional cell.", "Without a U, the gap in r²SCAN of a compound with moments on an open d shell can be several times too narrow.", "The search for the ground state also went on from the structure and moments of another calculation of this crystal, which had ended lower than its usual starts, and whose times aren't counted here. That calculation began from the same starting structure."]}, "run_times": {"relaxation_and_ground_state": ["r²SCAN single point, 10 runs: from 9 s (9 atoms, 81 k-points, spin-polarised) to 22 s (9 atoms, 5×5×5 k-mesh, spin-polarised, light settings) on 4 vCPUs (Intel Xeon), summing to 2.5 min.", "r²SCAN single point, 10 runs (spin-polarised): from 11 s (18 atoms, 96 k-points, light settings) to 3.8 min (36 atoms, 360 k-points) on 16 vCPUs, summing to 7.2 min.", "r²SCAN relaxation, 5 runs: from 9 s (9 atoms, 448 k-points, 6 steps) to 10 min (36 atoms, 360 k-points, spin-polarised, 6 steps) on 16 vCPUs (Intel Xeon), summing to 18 min.", "r²SCAN single point, 10 runs (spin-polarised): from 11 s (9 atoms, 192 k-points, light settings) to 2.2 min (18 atoms, 147 k-points) on 4 vCPUs (Intel Xeon), summing to 7.0 min.", "r²SCAN relaxation, 3 runs (spin-polarised): from 25 s (9 atoms, 180 k-points, 2 steps) to 2.3 min (18 atoms, 135 k-points, 10 steps) on 4 vCPUs (Intel Xeon), summing to 3.2 min.", "r²SCAN single point with band energies, 4 runs (9 atoms, spin-polarised): from 29 s (294 k-points, bands at 49 k-points) to 66 s (100 k-points, bands at 16 k-points) on 4 vCPUs (Intel Xeon), summing to 2.9 min.", "r²SCAN+SOC single point with band energies (9 atoms, 100 k-points, bands at 16 k-points): 1.8 min on 4 vCPUs (Intel Xeon).", "Together these used 7.8 vCPU-hours."]}}